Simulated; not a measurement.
{"formula": "LaRhSi", "space_group": "P2_13", "property": "relaxed structure and formation energy", "method": {"name": "r²SCAN", "program": "dft", "known_error": "On alloys and other crystals with few anions or none in our tests, it missed measured formation enthalpies by 0.05 eV per atom and volumes by 1.5% on average."}, "notes": ["A learned potential took the relaxation's first steps, and DFT finished it. No distortion of lower symmetry was looked for, except any that an order of spins or orbitals brings, so the crystal may be unstable against one.", "The hull is built from a list of measured and predicted phases of these elements, in the same method. Most of those were relaxed by a learned potential and then loosely by DFT, which in a few left the potential's cell as it was.", "In our tests the cohesive energies of 22 transition metals missed by 0.4 eV per atom on average, and a compound carries its elements' errors in proportion.", "The states at the Fermi level are averaged over about 0.1 eV.", "The formation energy is relative to double hcp La, fcc Rh and diamond Si."], "structure": {"cell": {"a": 6.392}, "sites": [["La", "4a", 0.1113, 0.1113, 0.1113], ["Rh", "4a", 0.8281, 0.8281, 0.8281], ["Si", "4a", 0.4099, 0.4099, 0.4099]], "relaxed_in": "r²SCAN", "before_relaxation": {"source": "a calculated one from the Materials Project", "space_group": "P2_13", "cell": {"a": 6.391}, "sites": [["La", "4a", 0.1128, 0.1128, 0.1128], ["Rh", "4a", 0.8273, 0.8273, 0.8273], ["Si", "4a", 0.4094, 0.4094, 0.4094]]}}, "values": {"formation_energy_eV_per_atom": -1.054, "energy_above_hull_meV_per_atom": 0, "cohesive_energy_eV_per_atom": 5.73, "band_gap_eV": 0.0, "states_at_fermi_level_per_eV_per_atom": 0.31, "unenhanced_sommerfeld_coefficient_mJ_per_K2_per_mol_of_atoms": 0.72, "density_g_per_cm3": 6.86, "volume_Å3_per_atom": 21.76, "magnetic_order": "none", "dimensions_of_bonding": 3, "is_polar": false, "nearest_neighbours_Å": {"Rh–Si": 2.32, "La–Rh": 3.14}, "neighbours": {"La": "4 Rh (1 at 3.14 and 3 at 3.16 Å), 7 Si (1 at 3.30, 3 at 3.32 and 3 at 3.57 Å) and 6 La at 3.92 Å [3 more Rh at 3.86 Å]", "Rh": "3 Si at 2.32 Å and 4 La (1 at 3.14 and 3 at 3.16 Å)", "Si": "3 Rh at 2.32 Å and 7 La (1 at 3.30, 3 at 3.32 and 3 at 3.57 Å)"}, "shortest_distances_of_other_pairs_Å": {"Si–Si": 3.96}, "lowest_mixture_of_other_formulas": [{"formula": "La3Rh4Si4", "space_group": "Immm", "share_of_atoms": 0.587, "formation_energy_eV_per_atom": -1.076, "structure_is_by_analogy": true}, {"formula": "La3Rh3Si2", "space_group": "Pnma", "share_of_atoms": 0.32, "formation_energy_eV_per_atom": -0.99, "structure_is_from": "the Materials Project"}, {"formula": "La4Si3", "space_group": "I-43d", "share_of_atoms": 0.093, "formation_energy_eV_per_atom": -0.762, "structure_is_by_analogy": true}], "energy_above_that_mixture_meV_per_atom": -35}, "measured": ["Measured: band gap 0 eV (cubic, a metal, no gap)."], "notes_on_the_results": {"notes": ["Learned potentials relaxed some other structures of this formula and put them higher, and DFT didn't calculate them. The nearest are in space groups P4/nmm and Pnma, and are estimated to lie about 65 and 75 meV per atom higher.", "The relaxed crystal is itself among the listed phases, one from the Materials Project, and the Materials Project or the COD lists a sample in its space group.", "No lower state came from starting with parallel spins."]}, "run_times": {"relaxation_and_ground_state": ["r²SCAN single point, 5 runs (12 atoms): from 7 s (128 k-points, light settings) to 63 s (128 k-points, spin-polarised, light settings) on 4 vCPUs, summing to 1.9 min.", "r²SCAN relaxation (12 atoms, 128 k-points, 4 steps): 29 s on 4 vCPUs (AMD EPYC).", "r²SCAN single point with band energies (12 atoms, 250 k-points, bands at 60 k-points): 26 s on 16 vCPUs (Intel Xeon).", "Together these used 17 vCPU-minutes."]}}